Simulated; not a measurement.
{"formula": "Sr5Si2N6", "space_group": "C2/c", "property": "electronic permittivity and Born charges", "method": {"name": "HSE06 perturbation theory, with the ions held, on the structure from r²SCAN", "program": "dft", "known_error": "In our tests of HSE06 on 19 crystals without moments, the electronic permittivity was typically 2% from the measured one, and at worst 35% too low."}, "notes": ["The indices and the reflectance, at normal incidence, hold well below the gap and above the vibrations, and the polarisability is by Clausius and Mossotti's relation. A single permittivity is a mean over directions, and the single index and the reflectance follow from the mean electronic permittivity. The principal indices are listed lowest first, and the birefringence is their spread.", "Tensors have x along a and y in the plane of a and b, and a Born tensor is that of the atom at its site's listed position, with a row for each direction of the field. An element's sites are numbered in the structure's order.", "The structure's stability wasn't tested in HSE06.", "The remaining notes are on the crystal's structure and ground state.", "The gap in r²SCAN is typically 20 to 30% too narrow, by our tests."], "caution": "Some of these results are doubtful; see the notes after them.", "values": {"electronic_permittivity": 4.64, "refractive_index": 2.16, "principal_refractive_indices": [2.143, 2.161, 2.161], "birefringence": 0.019, "reflectance_below_the_gap": 0.134, "electronic_polarisability_Å3_per_formula_unit": 28.2, "electronic_permittivity_tensor": [[4.67, 0, -0.01], [0, 4.67, 0], [-0.01, 0, 4.59]], "born_charges_e": [{"site": "Sr1", "mean": 2.41, "tensor": [[2.34, 0, -0.13], [0, 2.14, 0], [-0.03, 0, 2.74]]}, {"site": "Sr2", "mean": 2.4, "tensor": [[2.49, -0.08, -0.04], [-0.11, 2.67, -0.13], [-0.04, -0.2, 2.05]]}, {"site": "Sr3", "mean": 2.31, "tensor": [[2.3, -0.33, 0.09], [-0.35, 2.02, 0.44], [-0.07, 0.31, 2.62]]}, {"site": "Si", "mean": 2.56, "tensor": [[2.84, -0.04, 0], [0.01, 2.14, -0.79], [-0.08, -0.83, 2.71]]}, {"site": "N1", "mean": -2.84, "tensor": [[-3.35, 0.53, -0.47], [0.37, -2.4, 0.26], [-0.34, 0.24, -2.78]]}, {"site": "N2", "mean": -2.83, "tensor": [[-3.16, -0.42, 0.47], [-0.37, -2.51, 0.32], [0.44, 0.31, -2.83]]}, {"site": "N3", "mean": -2.81, "tensor": [[-2.29, -0.04, 0.02], [-0.07, -3.0, 0.07], [0.11, 0.25, -3.14]]}]}, "structure": {"cell": {"a": 10.138, "b": 6.47, "c": 13.371, "beta": 100.31}, "sites": [["Sr", "4e", 0, 0.1136, 0.25], ["Sr", "8f", 0.0596, 0.2359, 0.9955], ["Sr", "8f", 0.155, 0.4233, 0.7145], ["Si", "8f", 0.2247, 0.3649, 0.4258], ["N", "8f", 0.0653, 0.4485, 0.3745], ["N", "8f", 0.1525, 0.055, 0.6437], ["N", "8f", 0.2226, 0.083, 0.4416]], "relaxed_in": "r²SCAN", "starting_structure": "a calculated one from the Materials Project"}, "ground_state": {"method": "r²SCAN", "program": "dft", "energy_above_hull_meV_per_atom": 0, "magnetic_order": "none"}, "notes_on_the_results": {"notes": ["Those differ slightly, which adds to the error of any difference between the runs, and can by itself fail a check.", "The field's k-mesh was a little too coarse. So HSE06's response is corrected by two thirds of the change that r²SCAN shows from that mesh to a converged one, since HSE06's electronic permittivity changed by about that share in our tests. Uncorrected, the mean electronic permittivity is 4.60.", "The remaining notes are on the crystal's structure and ground state.", "Learned potentials relaxed some other structures of this formula and put them higher, and DFT didn't calculate them, so one may still be lower."]}, "run_times": {"this_property": ["HSE06 single point (26 atoms, 15 k-points): 23 s on 16 vCPUs (Intel Xeon).", "HSE06 DFPT permittivity and Born charges with their ground state (26 atoms, 15 k-points): 16 min on 32 vCPUs (Intel Xeon).", "r²SCAN DFPT permittivity and Born charges with their ground state (26 atoms, 15 k-points): 1.8 min on 16 vCPUs (Intel Xeon).", "r²SCAN DFPT permittivity and Born charges with their ground state (26 atoms, 36 k-points, further k-points of its own for the field's response): 1.9 min on 4 vCPUs (Intel Xeon 6975P-C).", "Together these used 9.3 vCPU-hours."]}}